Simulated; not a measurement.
{"formula": "La2InTe", "space_group": "Cmcm", "property": "relaxed structure and formation energy", "method": {"name": "r²SCAN+rVV10", "program": "dft", "known_error": "On compounds with a large volume per atom in our tests, it missed measured formation enthalpies by 0.06 eV per atom and volumes by 1.7% on average. Its competing phases and elements may have used any of our builds. Put on one zero, their energies agreed within 0.13 meV per atom in nine of ten, but about one magnetic run in fifty ended in another state."}, "notes": ["A learned potential took the relaxation's first steps, and DFT finished it. No distortion of lower symmetry was looked for, except any that an order of spins or orbitals brings, so the crystal may be unstable against one.", "The values with spin–orbit coupling rest on a further run, with no atom moved. All the others leave it out.", "The hull is built from a list of measured and predicted phases of these elements, in the same method. Most of those were relaxed by a learned potential and then loosely by DFT, which in a few left the potential's cell as it was.", "The states at the Fermi level are averaged over about 0.1 eV.", "A label such as La1 counts that element's sites, in the structure's order.", "The formation energy is relative to double hcp La, fcc In and trigonal Te.", "Our list of phases has no other structure of this formula, so none was compared."], "values": {"formation_energy_eV_per_atom": -1.249, "energy_above_hull_meV_per_atom": 9, "cohesive_energy_eV_per_atom": 4.65, "band_gap_eV": 0.0, "states_at_fermi_level_per_eV_per_atom": 0.6, "unenhanced_sommerfeld_coefficient_mJ_per_K2_per_mol_of_atoms": 1.42, "density_g_per_cm3": 6.48, "volume_Å3_per_atom": 33.33, "magnetic_order": "none", "formation_energy_with_spin_orbit_eV_per_atom": -1.25, "band_gap_with_spin_orbit_eV": 0.0, "states_at_fermi_level_with_spin_orbit_per_eV_per_atom": 0.6, "dimensions_of_bonding": 3, "is_polar": false, "nearest_neighbours_Å": {"In–In": 3.02, "La–Te": 3.19}, "neighbours": {"La1": "1 Te at 3.19 Å, 6 In (4 at 3.32 and 2 at 3.52 Å) and 2 La at 3.93 Å", "La2": "5 Te (1 at 3.23 and 4 at 3.28 Å) and 1 In at 3.47 Å", "In": "2 In at 3.02 Å (97° apart) and 7 La (4 at 3.32, 1 at 3.47 and 2 at 3.52 Å)", "Te": "6 La (1 at 3.19, 1 at 3.23 and 4 at 3.28 Å) [TeLa₆ octahedron, angles 84 to 96°]"}, "lowest_mixture_of_other_formulas": [{"formula": "La4InTe3", "space_group": "I4/mmm", "share_of_atoms": 0.667, "formation_energy_eV_per_atom": -1.556, "structure_is_from": "Alexandria"}, {"formula": "LaIn", "space_group": "I4/mmm", "share_of_atoms": 0.333, "formation_energy_eV_per_atom": -0.664, "structure_is_from": "our own calculations"}], "energy_above_that_mixture_meV_per_atom": 9}, "structure": {"cell": {"a": 4.721, "b": 25.001, "c": 4.518}, "sites": [["La", "4c", 0, 0.0643, 0.25], ["La", "4c", 0, 0.3211, 0.25], ["In", "4c", 0, 0.46, 0.25], ["Te", "4c", 0, 0.1918, 0.25]], "relaxed_in": "r²SCAN+rVV10", "before_relaxation": {"source": "a calculated one from the Alexandria database", "space_group": "Cmcm", "cell": {"a": 4.725, "b": 25.124, "c": 4.541}, "sites": [["La", "4c", 0, 0.0648, 0.25], ["La", "4c", 0, 0.3202, 0.25], ["In", "4c", 0, 0.4593, 0.25], ["Te", "4c", 0, 0.1918, 0.25]]}}, "notes_on_the_results": {"notes": ["Through its 1 Te, La1 shares corners with 5 La (La–Te–La 84 to 180°). Through its 5 Te, La2 shares edges with 8 La, and corners with 9 La (La–Te–La 84 to 180°). That count leaves out In.", "The relaxed crystal is itself among the listed phases, one from Alexandria.", "No lower state came from starting with parallel or opposed spins. The relaxation ended with a net 0.11 μB in its cell of 8 atoms, which counts as only a trace, so the final run had no spin."]}, "run_times": {"relaxation_and_ground_state": ["The learned potential PET-MAD, first guess at the structure, which DFT may not use (8 atoms): 12 s on 4 vCPUs (AMD EPYC).", "r²SCAN+rVV10 single point, 10 runs (8 atoms): from 11 s (120 k-points, spin-polarised, light settings) to 63 s (336 k-points) on 4 vCPUs, summing to 4.8 min.", "r²SCAN+rVV10 single point, 2 runs (16 atoms, spin-polarised, light settings): 12 s (60 k-points) and 18 s (98 k-points) on 16 vCPUs.", "r²SCAN+rVV10 relaxation (8 atoms, 128 k-points, spin-polarised, 5 steps): 5 s on one H100 GPU.", "r²SCAN+rVV10 relaxation (8 atoms, 128 k-points, spin-polarised, 5 steps): 94 s on 4 vCPUs (Intel Xeon Platinum 8488C).", "r²SCAN+rVV10 single point with band energies (8 atoms, 243 k-points, bands at 152 k-points): 10 s on 16 vCPUs (AMD EPYC).", "r²SCAN+rVV10 single point with density of states (8 atoms, 72 k-points, 576-point k-mesh for the density of states): 15 s on 4 vCPUs (Intel Xeon 6975P-C).", "r²SCAN+rVV10+SOC single point with density of states (8 atoms, 72 k-points, 576-point k-mesh for the density of states): 4 s on one H100 GPU.", "Together these used 38 vCPU-minutes and 9 s of an H100."]}}